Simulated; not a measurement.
{"formula": "AgCoInF6", "space_group": "P-31c", "property": "refractive index and optical absorption", "method": {"name": "r²SCAN+U by independent particles, moved to HSE06's gap, without excitons, local fields, phonons or spin–orbit coupling", "program": "dft", "known_error": "We have no test on magnets, and in our tests on 54 other crystals with direct gaps over 1.2 eV, it missed the refractive index measured below the gap by 3% on average."}, "notes": ["In a magnet one shift for all transitions is crude, and those within an ion's own shell, which colour many such crystals, are missing.", "Spin–orbit coupling, which is left out, may change the gap and this spectrum.", "The onsets share the error of HSE06's gap. In our tests on 44 magnetic insulators of 3d metals, HSE06 missed the measured gap, mostly an edge of absorption, by 0.7 eV on average, and was usually too wide.", "The remaining notes are on the crystal's structure and ground state.", "In our tests on five chlorides and bromides, the gap in r²SCAN with a U was up to 1.5 eV too narrow. We have tested no fluoride, whose gap may be several eV too narrow.", "r²SCAN+U can choose the wrong magnetic order, or give one to a crystal that really has none."], "caution": "The crystal's structure or ground state is in some doubt; see the notes after the results.", "values": {"refractive_index_at_long_wavelengths": 1.53, "electronic_permittivity": 2.35, "refractive_index_at_589_nm": 1.55, "refractive_index_at_589_nm_by_polarisation": {"across c": 1.56, "along c": 1.53}, "birefringence_at_long_wavelengths": 0.028, "birefringence_at_589_nm": 0.029, "abbe_number": 49, "onset_of_direct_absorption_at_1_per_μm_eV": 4.16, "onset_above_band_gap_eV": 0.77, "onset_of_direct_absorption_at_10_per_μm_eV": 5.97, "direct_absorption_at_589_nm_per_μm": 0, "efficiency_of_an_ideal_solar_cell_0.5_μm_thick_by_direct_absorption_percent": 0.1}, "structure": {"cell": {"a": 5.545, "c": 9.928}, "sites": [["Ag", "2b", 0, 0, 0], ["Co", "2c", "1/3", "2/3", 0.25], ["In", "2d", "2/3", "1/3", 0.25], ["F", "12i", 0.0051, 0.3668, 0.1417]], "relaxed_in": "r²SCAN+U (U = 2.3 eV on Co)", "starting_structure": "a calculated one from the Alexandria database"}, "ground_state": {"method": "r²SCAN+U", "program": "dft", "energy_above_hull_meV_per_atom": 43, "magnetic_order": "ferromagnetic", "kind_of_order_is_decided_in_this_method": false}, "notes_on_the_results": {"notes": ["Every transition is moved up by 1.37 eV, which makes the least direct gap 3.46 eV, as in HSE06. The band gap in HSE06 is 3.39 eV, and without a phonon or the flip of a spin nothing is absorbed between the two.", "The transition across r²SCAN+U's least direct gap, at Γ, is forbidden or nearly so: its Kane energy 2|p|²/m is under 0.01 eV. No transition at that point up to 3.0 eV higher has a mean Kane energy of 1 eV.", "Direct absorption that is under 1 per μm, but can still matter in a thick piece, begins at the least direct gap of 3.46 eV.", "The polarisations' onsets lie close together: their spread, from where one reaches 1 per μm to where all do, is 0.02 eV.", "Up to 10 eV, the mean ε₂, smoothed, has a peak of 0.55 at 6.1 eV.", "The remaining notes are on the crystal's structure and ground state.", "The magnetic order is undecided, since the lowest states are too close to rank with confidence."]}, "run_times": {"this_property": ["HSE06 single point with band energies (18 atoms, 48 k-points, bands at 3 k-points, spin-polarised): 78 s on 16 vCPUs (AMD EPYC).", "r²SCAN+U single point with independent-particle optics, 2 runs (18 atoms, 196 k-points, spin-polarised): 33 s (1 k-point for the optics, 37 empty bands) and 9.7 min (66 empty bands) on 16 vCPUs (AMD EPYC).", "Together these used 3.1 vCPU-hours."]}}